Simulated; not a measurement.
{"formula": "C8H12F6N4O6S2Zn", "space_group": "P-1", "property": "band gap under pressure", "method": {"name": "r²SCAN+rVV10, from cells of slightly less and more volume with the shape and atoms relaxed, at 0 K", "program": "dft", "known_error": "In our tests of r²SCAN on nine mostly stiff crystals without moments, the gap's dE/d ln V was on average 1.0 eV from the measured one and its dE/dP 7 meV per GPa, though a soft crystal's error per GPa can be many times that."}, "notes": ["The remaining notes are on the crystal's structure and ground state.", "The gap in r²SCAN+rVV10 is typically 20 to 30% too narrow, by our tests."], "caution": "Some of these results are doubtful; see the notes after them.", "values": {"gap_slope_with_pressure_meV_per_GPa": null, "gap_slope_with_log_volume_eV": null, "least_direct_gap_slope_with_log_volume_eV": null, "hydrostatic_bulk_modulus_GPa": null}, "structure": {"cell": {"a": 8.858, "b": 9.444, "c": 10.951, "alpha": 97.14, "beta": 111.55, "gamma": 96.44}, "sites": [["Zn", "1a", 0, 0, 0], ["Zn", "1c", 0, 0.5, 0], ["C", "2i", 0.0279, 0.2896, 0.6338], ["C", "2i", 0.1027, 0.128, 0.7906], ["C", "2i", 0.196, 0.0982, 0.6109], ["C", "2i", 0.2447, 0.3931, 0.369], ["C", "2i", 0.3315, 0.3921, 0.0568], ["C", "2i", 0.3522, 0.8925, 0.3259], ["C", "2i", 0.3846, 0.5348, 0.8003], ["C", "2i", 0.4924, 0.2042, 0.1176], ["O", "2i", 0.0192, 0.608, 0.8407], ["O", "2i", 0.0336, 0.7812, 0.696], ["O", "2i", 0.1265, 0.1855, 0.1631], ["O", "2i", 0.149, 0.6846, 0.1467], ["O", "2i", 0.2197, 0.9067, 0.071], ["O", "2i", 0.4237, 0.7495, 0.1413], ["N", "2i", 0.0982, 0.0923, 0.8873], ["N", "2i", 0.1096, 0.1703, 0.6848], ["N", "2i", 0.2047, 0.4272, 0.0044], ["N", "2i", 0.4751, 0.3557, 0.1094], ["H", "2i", 0.0085, 0.6542, 0.2915], ["H", "2i", 0.0795, 0.7527, 0.4582], ["H", "2i", 0.1136, 0.3642, 0.6118], ["H", "2i", 0.1193, 0.0808, 0.5047], ["H", "2i", 0.2184, 0.995, 0.6424], ["H", "2i", 0.3125, 0.1668, 0.6301], ["H", "2i", 0.2767, 0.5542, 0.821], ["H", "2i", 0.3633, 0.5445, 0.6971], ["H", "2i", 0.3844, 0.1329, 0.0435], ["H", "2i", 0.4108, 0.4274, 0.8169], ["H", "2i", 0.398, 0.8147, 0.9007], ["H", "2i", 0.4944, 0.8153, 0.783], ["S", "2i", 0.058, 0.2837, 0.2344], ["S", "2i", 0.2795, 0.7972, 0.1515], ["F", "2i", 0.2014, 0.4912, 0.4438], ["F", "2i", 0.2338, 0.9496, 0.3521], ["F", "2i", 0.3302, 0.3086, 0.4479], ["F", "2i", 0.3433, 0.4637, 0.3209], ["F", "2i", 0.4041, 0.7991, 0.408], ["F", "2i", 0.4774, 1, 0.3515]], "relaxed_in": "r²SCAN+rVV10", "starting_structure": "a measured one from the Crystallography Open Database"}, "ground_state": {"method": "r²SCAN+rVV10", "program": "dft", "energy_above_hull_meV_per_atom": 325, "band_gap_eV": 5.07, "magnetic_order": "none"}, "notes_on_the_results": {"notes": ["Under pressure the structure rearranges, with atoms moving by up to 0.13 Å, so the numbers that follow may be far off, and don't count as results. With 2% less and more volume (steps of 0.02 in ln V), and the shape and atoms relaxed, the pressure changes by +0.22 and −0.17 GPa, which is a bulk modulus of 9.9 GPa. Each 1% of volume changes a by 0.66%, b by 0.29% and c by 0.03%, and the angles too. The r²SCAN+rVV10 gap changes by −11 meV when squeezed and by +20 meV when stretched. Those make no single slope. The squeezed side alone gives a dE/d ln V of 0.56 eV and the stretched side 0.98, and neither counts as a result. The least direct gap changes by −11 meV when squeezed and by +19 meV when stretched. Those make no single slope. The squeezed side alone gives a dE/d ln V of 0.54 eV and the stretched side 0.97, and neither counts as a result.", "The remaining notes are on the crystal's structure and ground state.", "Its volume ends 6% smaller than in the measured structure from which it began. The calculation leaves out thermal and zero-point expansion."]}, "run_times": {"this_property": ["r²SCAN+rVV10 relaxation in a fixed cell, 9 runs (78 atoms, 48 k-points): from 54 s (1 step) to 4.6 min (9 steps) on 16 vCPUs (Intel Xeon), summing to 30 min.", "r²SCAN+rVV10 single point with band energies, 3 runs (78 atoms, 18 k-points): from 54 s to 84 s (both of those: bands at 68 k-points) on 16 vCPUs (Intel Xeon), summing to 3.4 min.", "Together these used 8.8 vCPU-hours."]}}